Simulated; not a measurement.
{"material": "amorphous As₄₉Ge₂₁Te₂₀S₁₀", "family": "infrared chalcogenide glasses", "design": {"base": "As", "second": "Te", "second_percent": 20, "third": "Ge", "third_percent": 21, "fourth": "S", "fourth_percent": 10}, "nominal_atomic_percent": {"As": 49.0, "Ge": 21.0, "S": 10.0, "Te": 20.0}, "method": "One cell of this glass, which learned potentials quenched from the melt and DFT then relaxed. One cell's values scatter about the glass's. The melts were cooled under a load, which was chosen to bring six trial glasses near their measured densities. So fast a quench leaves more disorder than a real glass has, and the composition may really crystallise or unmix. VASP then calculated the cells in r²SCAN+rVV10 at one k-point, without spin. A cell counts as relaxed if no force is over 0.15 eV/Å. A learned potential proposes how the ions follow a strain or a field, and directions in which it slides are pinned. That can leave one cell's modulus a fifth too high. The moduli are Voigt's averages, an upper bound. Neighbours are counted within 0.4 Å of the sum of their covalent radii but not across four-membered rings, and their means are over the atoms. The mean bond length averages each kind of bond's median. The formation energy is from the elements' crystals and molecules, whose runs had their own cutoff and k-meshes, with no correction. The electrons' responses are plain r²SCAN's. The spectrum is of independent electrons on a finer mesh, with the empty bands raised by HSE06's shift. Tauc's line is fitted where α is 100,000 to 400,000 per cm. The index is at 1550 nm, from that spectrum alone. The index leaves out the defects' absorption, below the Tauc gap or under 0.25 eV in r²SCAN. A nearly gapless cell's index can be a fifth from the others'.", "check_against_measurements": {"summary": "Against measurements on chalcogenide films and glasses, this method's mean error, and its root-mean-square error in a change, were: density 3% low and 4% (32 cases, and 1 with no value); Young's modulus 14% low and 20% (32 cases); index 7% high and 11% (18 cases); dielectric constant κ 4% high and 24% (8 cases, and 2 with no value); Tauc gap 22% low and 29% (27 cases). Over amorphous materials of all sorts, they were 1% high and 2% for 50 bond lengths, and 1% high and 13% for 53 coordination numbers. Between like materials the Tauc gap did no better than predicting no change. There were too few cases to judge dielectric constant κ. No formation energy or thermal conductivity was compared.", "properties": {"density": {"bar": "met", "least_change_taken_as_resolved": "10%"}, "Young's modulus": {"bar": "missed, with an error in a change of 20%, against a bar of 13% and 44% for predicting no change", "least_change_taken_as_resolved": "22%"}, "refractive index": {"bar": "missed, with an error in a change of 11%, against a bar of 3.5% and 22% for predicting no change", "least_change_taken_as_resolved": "13%"}, "mean bond length": {"bar": "missed, with an error in a change of 2.7% among films, against a bar of 2% and 22% for predicting no change", "least_change_taken_as_resolved": "4%"}, "mean coordination number": {"bar": "missed, with an error in a change of 13% (15% among films), against a bar of 10% and 69% for predicting no change", "least_change_taken_as_resolved": "17%"}}, "failed": {"Tauc gap, between like materials": "an error in a change of 29%, against a bar of 9% and 24% for predicting no change"}}, "atoms_in_the_cell": {"As": 48, "Ge": 21, "S": 10, "Te": 20}, "density_g_per_cm3": 4.765, "youngs_modulus_gpa": 24.211, "mean_coordination": 2.929, "mean_bond_length_angstrom": 2.497, "formation_energy_ev_per_atom": 0.037, "bulk_modulus_gpa": 18.975, "shear_modulus_gpa": 9.403, "failures": [], "structure_from_the_learned_potential": {"cubic_cell_side_angstrom": 14.17, "positions_angstrom": {"As": [[1.794, 13.363, 9.468], [1.614, 6.431, 13.697], [4.917, 3.829, 11.629], [1.468, 3.489, 5.379], [13.922, 1.355, 7.48], [4.414, 11.565, 4.993], [4.062, 7.251, 2.609], [6.402, 6.881, 7.968], [3.289, 2.19, 7.748], [1.598, 3.407, 9.213], [8.947, 0.886, 5.384], [2.058, 12.197, 4.868], [9.125, 8.349, 11.607], [1.063, 10.279, 13.996], [12.697, 2.193, 3.866], [10.749, 7.903, 2.324], [13.95, 6.037, 12.032], [8.274, 4.647, 10.341], [13.212, 3.252, 6.109], [6.296, 10.878, 9.647], [7.607, 14.076, 9.046], [5.33, 4.68, 7.706], [10.182, 11.599, 10.678], [8.947, 11.911, 12.777], [11.83, 6.031, 13.283], [1.13, 10.207, 3.647], [1.817, 1.132, 6.1], [4.801, 12.897, 7.069], [7.624, 1.674, 7.327], [7.056, 12.147, 7.659], [0.527, 7.219, 1.586], [3.882, 0.482, 9.466], [13.959, 8.407, 11.31], [13.404, 14.025, 4.177], [13.43, 9.652, 5.155], [9.948, 13.306, 8.924], [0.757, 2.994, 3.057], [5.32, 6.018, 4.418], [5.45, 0.908, 6.12], [6.256, 3.374, 9.639], [12.918, 9.722, 13.186], [2.015, 8.581, 12.42], [5.483, 7.621, 10.178], [3.857, 5.989, 11.106], [13.275, 12.503, 11.381], [8.481, 5.467, 8.053], [6.84, 0.138, 4.242], [12.434, 13.863, 6.461]], "Ge": [[3.054, 2.359, 10.942], [9.951, 14.056, 13.468], [6.697, 2.365, 3.177], [12.429, 13.856, 13.202], [11.427, 13.035, 3.033], [2.644, 8.383, 4.316], [4.618, 10.729, 1.046], [10.647, 1.17, 10.05], [7.276, 7.691, 1.447], [10.342, 7.145, 8.347], [11.659, 9.914, 3.445], [6.589, 11.983, 11.901], [12.549, 7.827, 0.593], [13.784, 5.08, 2.388], [1.304, 12.204, 12.447], [7.333, 6.664, 11.429], [8.567, 9.98, 9.823], [13.562, 7.205, 5.362], [5.591, 14.094, 0.447], [1.457, 12.017, 7.316], [1.709, 0.138, 13.774]], "S": [[1.819, 2.195, 12.832], [13.858, 0.225, 0.672], [2.69, 11.73, 10.756], [12.302, 11.346, 1.791], [5.584, 8.953, 2.446], [12.385, 5.81, 4.047], [10.821, 7.334, 10.529], [13.351, 12.008, 7.392], [5.326, 13.804, 12.391], [1.596, 6.617, 5.224]], "Te": [[5.643, 9.766, 12.903], [9.282, 1.991, 12.124], [9.979, 11.55, 4.605], [9.116, 9.399, 0.937], [2.975, 5.587, 8.679], [3.269, 0.009, 1.684], [4.454, 3.678, 3.561], [4.2, 9.254, 6.347], [13.137, 1.054, 11.015], [9.823, 0.545, 1.792], [6.813, 2.215, 0.571], [8.819, 3.346, 4.325], [12.886, 6.574, 7.808], [12.152, 4.002, 0.679], [6.454, 5.971, 13.841], [7.826, 6.369, 3.638], [10.659, 2.865, 8.179], [9.494, 9.415, 7.457], [6.854, 12.157, 1.554], [1.938, 9.488, 7.941]]}}, "structure_relaxed_by_dft": {"cubic_cell_side_angstrom": 14.071, "positions_angstrom": {"As": [[1.818, 13.227, 9.495], [1.512, 6.195, 13.61], [4.8, 3.889, 11.507], [1.535, 3.466, 5.317], [13.867, 1.304, 7.482], [4.44, 11.641, 4.781], [3.967, 7.188, 2.452], [6.348, 6.871, 7.763], [3.253, 2.158, 7.787], [1.533, 3.355, 9.207], [9.014, 0.906, 5.418], [2.08, 12.085, 4.625], [9.094, 8.231, 11.482], [0.853, 10.075, 13.988], [12.588, 2.131, 3.931], [10.624, 7.785, 2.329], [13.748, 5.808, 11.935], [8.119, 4.559, 10.138], [13.135, 3.221, 6.142], [6.259, 10.751, 9.564], [7.558, 13.921, 9.041], [5.166, 4.708, 7.542], [10.202, 11.523, 10.67], [8.885, 11.854, 12.732], [11.616, 5.799, 13.162], [1.11, 10.122, 3.391], [1.852, 1.111, 6.056], [4.69, 12.99, 7.063], [7.646, 1.666, 7.366], [6.93, 12.071, 7.567], [0.435, 7.048, 1.563], [3.889, 0.405, 9.431], [13.845, 8.209, 11.239], [13.27, 13.865, 4.241], [13.388, 9.602, 5.021], [9.932, 13.217, 8.886], [0.754, 2.873, 3.042], [5.128, 5.925, 4.32], [5.517, 1.041, 6.117], [6.064, 3.364, 9.478], [12.66, 9.493, 13.049], [1.961, 8.424, 12.474], [5.445, 7.661, 9.966], [3.792, 6.061, 10.956], [13.262, 12.488, 11.37], [8.376, 5.402, 7.866], [6.905, 0.157, 4.271], [12.38, 13.647, 6.555]], "Ge": [[2.944, 2.366, 11.022], [9.896, 13.982, 13.423], [6.74, 2.381, 3.194], [12.354, 13.774, 13.193], [11.296, 12.941, 3.052], [2.599, 8.343, 4.166], [4.554, 10.723, 0.948], [10.577, 1.241, 9.998], [7.162, 7.632, 1.383], [10.276, 7.045, 8.198], [11.53, 9.808, 3.396], [6.543, 11.971, 11.801], [12.347, 7.613, 0.563], [13.618, 4.924, 2.38], [1.379, 12.097, 12.526], [7.25, 6.623, 11.243], [8.58, 9.935, 9.749], [13.489, 7.158, 5.273], [5.576, 0.007, 0.498], [1.671, 12.085, 7.181], [1.721, 0.291, 13.756]], "S": [[1.798, 2.469, 12.954], [13.747, 0.253, 0.786], [2.669, 11.547, 10.738], [12.163, 11.267, 1.768], [5.466, 8.919, 2.4], [12.273, 5.668, 4.094], [10.742, 7.164, 10.4], [13.436, 11.85, 7.403], [5.212, 13.757, 12.353], [1.615, 6.611, 5.214]], "Te": [[5.634, 9.684, 12.754], [9.134, 2.0, 12.092], [9.775, 11.401, 4.527], [9.05, 9.279, 0.862], [2.833, 5.617, 8.571], [3.3, 0.097, 1.807], [4.37, 3.564, 3.422], [4.354, 9.257, 5.96], [13.041, 1.105, 11.025], [9.793, 0.653, 1.842], [6.838, 2.298, 0.555], [8.854, 3.368, 4.391], [12.849, 6.575, 7.743], [11.9, 3.825, 0.735], [6.272, 5.941, 13.669], [7.657, 6.33, 3.616], [10.816, 2.926, 8.112], [9.551, 9.393, 7.388], [6.851, 12.074, 1.49], [2.538, 9.671, 8.012]]}}, "run_times": ["melt and quench on a learned NEP in LAMMPS, and an anneal on PET-MAD-S 1.6, 6 runs (99 to 101 atoms): 818 to 894 s each on 4 vCPUs (Intel Xeon).", "r²SCAN+rVV10 relaxation in VASP, 6 runs (99 to 101 atoms): 569 to 1,214 s each on 16 vCPUs (AMD EPYC, Intel Xeon).", "r²SCAN response to a field in VASP, 3 runs (99 to 101 atoms): 2,409 to 3,483 s each on 16 vCPUs (AMD EPYC, Intel Xeon).", "r²SCAN+rVV10 force constants in VASP, 3 runs (99 to 101 atoms): 555 to 752 s each on 16 vCPUs (AMD EPYC).", "r²SCAN+rVV10 elastic constants in VASP, 6 runs (99 to 101 atoms): 612 to 1,137 s each on 16 vCPUs (AMD EPYC, Intel Xeon).", "HSE06 levels in VASP, 4 runs (99 to 101 atoms): 167 to 397 s each on 16 vCPUs (AMD EPYC, Intel Xeon).", "r²SCAN optical spectrum in VASP, 4 runs (99 to 101 atoms): 437 to 825 s each on 16 vCPUs (AMD EPYC, Intel Xeon).", "r²SCAN response to a field in VASP, with no result: 70 s on 16 vCPUs (Intel Xeon)."]}